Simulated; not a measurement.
{"formula": "Na5TiCl8", "space_group": "Cmmm", "property": "relaxed structure and formation energy", "method": {"name": "r²SCAN+U+rVV10 (U = 1.4 eV on Ti)", "program": "dft", "known_error": "On oxides and halides with a U in our tests, it missed measured formation enthalpies by 0.03 eV per atom and volumes by 2% on average. Its competing phases and elements may have used any of our builds. Put on one zero, their energies agreed within 0.13 meV per atom in nine of ten, but about one magnetic run in fifty ended in another state."}, "notes": ["A learned potential took the relaxation's first steps, and DFT finished it. No distortion of lower symmetry was looked for, except any that an order of spins or orbitals brings, so the crystal may be unstable against one.", "The hull is built from a list of measured and predicted phases of these elements, in the same method. Most of those were relaxed by a learned potential and then loosely by DFT, which in a few left the potential's cell as it was.", "The energies of the metals with a U, and of O₂, F₂ and Cl₂, each have a shift that is fitted to measured formation enthalpies.", "A label such as Na1 counts that element's sites, in the structure's order.", "The formation energy is relative to bcc Na, Ti's fitted energy and Cl₂'s fitted energy.", "Our list of phases has no other structure of this formula, so none was compared.", "In our tests on five chlorides and bromides, the gap in r²SCAN with a U was up to 1.5 eV too narrow.", "r²SCAN+U+rVV10 can choose the wrong magnetic order, or give one to a crystal that really has none.", "A U can give moments to a compound with one d electron that really has none, as it does the metal SrVO₃, and VO₂, whose ions really pair."], "caution": "Some of these results are doubtful; see the notes after them.", "structure": {"cell": {"a": 7.755, "b": 11.046, "c": 7.837}, "sites": [["Na", "2a", 0, 0, 0], ["Na", "8m", 0.25, 0.25, 0.2423], ["Ti", "2d", 0, 0, 0.5], ["Cl", "4i", 0, 0.2459, 0], ["Cl", "4j", 0, 0.2251, 0.5], ["Cl", "8o", 0.2242, 0, 0.2824]], "relaxed_in": "r²SCAN+U+rVV10 (U = 1.4 eV on Ti)", "before_relaxation": {"source": "a calculated one, made by putting other elements into a structure from the Materials Project or the Crystallography Open Database and relaxing it with the learned potential PET-OMat", "space_group": "Cmmm", "cell": {"a": 7.979, "b": 11.293, "c": 8.036}, "sites": [["Na", "2a", 0, 0, 0], ["Na", "8m", 0.25, 0.25, 0.2419], ["Ti", "2d", 0, 0, 0.5], ["Cl", "4i", 0, 0.2439, 0], ["Cl", "4j", 0, 0.2198, 0.5], ["Cl", "8o", 0.2168, 0, 0.2858]]}}, "values": {"formation_energy_eV_per_atom": -2.031, "energy_above_hull_meV_per_atom": 5, "band_gap_eV": 1.85, "gap_is_direct": true, "least_direct_gap_eV": 1.85, "density_g_per_cm3": 2.21, "volume_Å3_per_atom": 23.98, "magnetic_order": "ferromagnetic", "kind_of_order_is_decided_in_this_method": false, "net_moment_μB_per_formula_unit": 1.0, "dimensions_of_bonding": 3, "is_polar": false, "nearest_neighbours_Å": {"Ti–Cl": 2.44, "Na–Cl": 2.71}, "neighbours": {"Na1": "6 Cl (2 at 2.72 and 4 at 2.82 Å) [NaCl₆ octahedron, angles 76 to 104°]", "Na2": "6 Cl (2 at 2.71, 2 at 2.79 and 2 at 2.81 Å) [NaCl₆ octahedron, angles 77 to 98°]", "Ti": "6 Cl (4 at 2.44 and 2 at 2.49 Å) [TiCl₆ octahedron]", "Cl1": "5 Na (4 at 2.71 and 1 at 2.72 Å)", "Cl2": "1 Ti at 2.49 Å and 4 Na at 2.81 Å", "Cl3": "1 Ti at 2.44 Å and 3 Na (2 at 2.79 and 1 at 2.82 Å)"}, "shortest_distances_of_other_pairs_Å": {"Na–Na": 3.8, "Na–Ti": 3.92}, "lowest_mixture_of_other_formulas": [{"formula": "NaCl", "space_group": "Fm-3m", "share_of_atoms": 0.714, "formation_energy_eV_per_atom": -2.091, "structure_is_from": "the Materials Project"}, {"formula": "TiCl3", "space_group": "P-1", "share_of_atoms": 0.286, "formation_energy_eV_per_atom": -1.898, "structure_is_from": "the Materials Project"}], "energy_above_that_mixture_meV_per_atom": 5}, "notes_on_the_results": {"notes": ["Another state ties with parallel spins, which are shown by convention.", "The lowest orders that were compared lie within 1 meV per magnetic atom of each other, so in this method the crystal would order only below about 10 K, if at all, unless other pairs of spins couple more strongly.", "Through its 6 Cl, Na1 shares edges with 8 Na and 2 Ti. Through its 6 Cl, Na2 shares edges with 6 Na and 2 Ti, and corners with 6 Na (Na–Cl–Na 165 to 178°). Through its 6 Cl, Ti shares edges with 10 Na.", "The magnetic order is undecided, since the lowest states are too close to rank with confidence.", "The gap depends on the order: in r²SCAN+U+rVV10 and on the same k-points, another state, with opposed spins and no net moment, has a gap that is 0.13 eV wider.", "Occupations of the d shells' natural orbitals, out of 1 for each spin, with U = 1.4 eV on Ti: Ti, majority 0.99, 0.27, 0.23, 0.10, 0.09 and minority 0.24, 0.21, 0.09, 0.08, 0.06.", "The electrons with a U may settle in several states, and this is the lowest that a search found in this cell.", "The band gap is direct, at Γ. Both edges of the gap belong to the majority spin. The valence bands are as high at the zone-boundary point k = (0, 0, 0.5), to within 0.01 eV. Here k is in the reciprocal axes of the conventional cell."]}, "run_times": {"relaxation_and_ground_state": ["The learned potential PET-MAD, first guess at the structure, which DFT may not use (14 atoms): 16 s on 4 vCPUs (Intel Xeon).", "r²SCAN+U+rVV10 single point, 11 runs: from 5 s (14 atoms, 16 k-points, light settings) to 23 s (28 atoms, 12 k-points, spin-polarised, light settings) on 4 vCPUs (Intel Xeon), summing to 2.6 min.", "r²SCAN+U+rVV10 single point, 5 runs (spin-polarised): from 8 s (28 atoms, 18 k-points, light settings) to 27 s (28 atoms, 72 k-points) on 16 vCPUs (Intel Xeon), summing to 71 s.", "r²SCAN+U+rVV10 search for the lowest filling of the orbitals, 2 runs (14 atoms, 8 k-points, spin-polarised, light settings): 19 to 77 s each on 4 vCPUs (Intel Xeon).", "r²SCAN+U+rVV10 relaxation (14 atoms, 36 k-points, spin-polarised, 5 steps): 14 s on 16 vCPUs (Intel Xeon).", "r²SCAN+U+rVV10 single point with band energies, 2 runs (14 atoms, 144 k-points, spin-polarised): 12 s (bands at 17 k-points) and 18 s (bands at 55 k-points) on 16 vCPUs.", "Together these used 49 vCPU-minutes."]}}